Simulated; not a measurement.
{"material": "amorphous SiO₂/largely crystalline HfO₂ with an oxide layer of 50% La and 50% Zr, at 3.6×10¹⁴ cations/cm²", "family": "thinner and thicker dipole layers between amorphous silica and largely crystalline hafnia", "design": {"dopant": "La", "codopant": "Zr", "share": 50, "cations": 4}, "added_cations_1e14_per_cm2": {"La": 1.81, "Zr": 1.81}, "method": "Learned potentials made this structure. NEP89 quenched the two films, and PET-MAD relaxed them, and then, with every mass set to 25 u, melted the middle of the stack at 5000 K, held it at 3200 K for 4.5 ps, cooled it to 1400 K in 9 ps and then to 100 K, and relaxed it. r²SCAN at 500 eV (PAW, Γ point, dipole correction) then relaxed it for up to 12 steps, towards 0.12 eV/Å. Atoms tagged 0 stayed where the potentials put them, and those tagged 2 moved as one body. The undoped stacks' and crystalline oxides' values were calculated beforehand in the DFT code, with the same PAW files. A threshold shift is the vacuum step of a blank, which is the same stack with a layer of HfO₂, less this stack's. The blank's layer has as many cations as this one. What HSE06 adds to the blank is taken from a blank with eight. No cell was tested for whether bonds still join the silica to the hafnia.", "check_against_measurements": "At this dose the method failed its check. With La, Al and Y, mean shifts from the blank were 0.165 V off, where predicting no shift gives 0.166, though the three came out in the measured order. From the stack with no layer, which wasn't the check's zero, they were 0.05 V off. The measured values were interpolated or scaled from other doses, and the other elements and quantities are unchecked at this one. Measured with La alone, in other stacks: −55 mV for each 10¹⁴/cm² (Suarez-Segovia et al., IEEE Electron Device Letters), and −0.35 V from a cap of unknown dose (Sato et al., VLSI Symposium 2008). No measured shift was compared for Zr.", "limits": "There is no silicon channel, gate metal or fixed charge, and the layer was put at the interface by hand. The potentials have no explicit long-range electrostatics. PET-MAD's energies favour large dipoles more than r²SCAN's do, so it probably exaggerates differences between layers. The slab's free faces can set its gap. The melt's height is fixed by an assumed volume for each oxide, which the added thickness mostly repeats.", "note": "This is one small glass. Its step scatters from glass to glass by 0.6 to 1.2 V, depending on the layer, so only the mean of many is a prediction. A state's shares are as the DFT code divides it among the atoms, and another division would give other shares.", "zero_of_the_shifts": "The blank only adds HfO₂ to HfO₂, which should shift nothing, yet its vacuum step lies 0.21 ± 0.05 V from that of the stack with no layer, for an unknown cause. So the zero of these shifts is unsure by about that much, and those from the blank were mostly more negative than the measured ones.", "threshold_shift_of_all_cells_V": {"mean": -0.257, "standard_error": 0.071, "cells": 127, "mean_from_the_stack_with_no_layer": -0.046}, "r2SCAN": {"vacuum_step_hafnia_less_silica_eV": -1.478, "slab_gap_eV": 3.894, "highest_filled_state_shares": {"O": 0.95, "Si": 0.0, "Hf": 0.05, "La": 0.0, "Zr": 0.0}, "lowest_empty_state_shares": {"O": 0.42, "Si": 0.0, "Hf": 0.52, "La": 0.04, "Zr": 0.01}, "threshold_shift_V": 0.561, "largest_force_left_eV_per_angstrom": 0.09, "dopants": {"La": {"effective_coordination_number": 5.69, "oxygen_bond_angstrom": 2.419, "share_of_its_oxygens_on_Si": 0.1, "share_of_its_oxygens_on_Hf": 1.0}, "Zr": {"effective_coordination_number": 4.84, "oxygen_bond_angstrom": 2.041, "share_of_its_oxygens_on_Si": 0.44, "share_of_its_oxygens_on_Hf": 0.67}}, "Si_O_Si_bridges": 43, "oxygens_on_one_Si": 10, "O_O_bonds": 0}, "structure_from_the_learned_potentials": {"cell_angstrom": [10.5, 10.5, 28.0], "elements": "O Si O O O O O O Si Si O O O Si O O O Si O O Si O O O Si Si O Si Si Si Si O O O O O O Si Si O Si O Si O O O O O Si Si O O O Si O O O Si O O Si O Si O O Si Si O O O O O Hf O O O Hf O O O O O O O O O Hf O Hf O O O O O O O Hf O O O O O Hf O Hf O O O Hf O Hf Hf Hf O O O Hf O Hf Hf O O O Hf Hf O Hf O Hf O O Hf O O O Hf O Hf Hf Hf O Hf O O O La La Zr O Zr O O O O O", "tags": "11000011000111110101000110110001100010001001010111000100100101010110100021211122221122221212212211122111121222221212111121122122212211111212211111111111111", "positions_angstrom": [[2.203, 8.223, 10.532], [0.713, 1.221, 9.266], [7.84, 9.416, 5.73], [8.157, 5.403, 7.52], [1.144, 0.239, 5.977], [3.814, 4.537, 5.718], [8.605, 5.118, 12.046], [6.668, 0.826, 9.811], [5.002, 1.686, 6.252], [2.759, 5.348, 6.68], [5.724, 2.92, 5.507], [6.614, 9.535, 13.378], [4.669, 9.393, 10.035], [7.399, 8.519, 12.344], [9.537, 5.043, 9.742], [0.842, 0.787, 16.449], [7.448, 3.324, 9.028], [1.395, 3.027, 11.398], [1.737, 1.59, 8.099], [0.794, 9.404, 12.35], [8.158, 5.497, 5.892], [0.932, 2.723, 5.779], [3.029, 6.828, 6.099], [0.506, 4.203, 12.003], [0.711, 8.177, 11.206], [9.995, 9.21, 8.782], [9.977, 8.577, 10.235], [3.579, 8.891, 11.117], [6.322, 9.556, 6.296], [4.019, 7.942, 6.714], [8.679, 4.283, 8.57], [4.907, 5.428, 10.14], [4.07, 7.764, 12.139], [1.177, 5.092, 6.579], [6.14, 9.698, 7.914], [0.122, 8.522, 5.734], [4.406, 9.42, 14.683], [4.744, 5.787, 8.576], [5.435, 4.437, 5.961], [9.903, 0.354, 8.832], [10.196, 4.304, 15.468], [5.652, 0.36, 5.636], [0.051, 3.935, 6.357], [4.827, 4.304, 12.53], [9.838, 3.474, 7.752], [5.188, 2.867, 10.258], [8.956, 8.503, 7.77], [1.536, 0.264, 10.268], [1.722, 0.194, 11.866], [6.206, 2.256, 9.178], [4.578, 7.365, 8.151], [5.369, 8.294, 5.882], [9.338, 4.465, 5.403], [10.003, 5.276, 11.291], [8.583, 6.984, 5.492], [2.973, 9.179, 6.624], [0.468, 2.546, 10.141], [1.333, 9.26, 6.581], [5.412, 1.902, 7.798], [2.842, 3.617, 10.976], [9.041, 8.372, 6.148], [7.137, 8.951, 10.743], [1.845, 1.586, 6.479], [0.354, 6.652, 11.587], [5.596, 4.886, 7.523], [4.422, 4.078, 11.0], [6.192, 9.785, 9.601], [3.397, 1.702, 6.07], [1.49, 1.709, 12.425], [3.217, 5.222, 8.263], [0.969, 8.95, 8.137], [6.674, 5.241, 5.262], [6.436, 7.851, 22.311], [9.084, 1.171, 17.458], [10.392, 6.113, 22.685], [7.843, 6.996, 15.356], [9.868, 7.878, 14.869], [4.86, 0.485, 16.708], [2.334, 9.609, 22.732], [5.139, 9.6, 22.681], [2.652, 4.354, 20.908], [10.433, 4.364, 20.721], [4.154, 9.653, 19.11], [9.552, 9.788, 14.758], [2.334, 6.103, 22.726], [7.908, 0.854, 20.92], [6.434, 0.852, 22.308], [7.58, 9.605, 22.738], [0.259, 0.667, 18.508], [10.439, 0.856, 20.724], [1.343, 7.827, 15.216], [10.384, 2.616, 22.675], [2.658, 0.854, 20.917], [1.067, 4.31, 16.305], [5.189, 7.846, 20.723], [7.911, 7.859, 20.927], [4.884, 7.848, 18.564], [7.451, 1.463, 15.647], [8.82, 7.946, 12.927], [5.182, 4.35, 20.715], [2.328, 2.608, 22.727], [3.765, 7.923, 16.977], [7.886, 2.851, 17.441], [9.475, 9.562, 19.142], [4.851, 0.987, 18.601], [10.441, 7.87, 20.732], [1.015, 2.554, 18.687], [7.905, 4.36, 20.915], [3.772, 6.103, 21.198], [7.575, 2.605, 22.726], [9.023, 6.109, 21.211], [1.184, 4.357, 22.304], [5.036, 4.191, 18.44], [5.188, 0.847, 20.72], [1.243, 6.093, 18.454], [5.137, 6.096, 22.677], [4.966, 7.751, 13.813], [4.862, 2.002, 14.271], [0.164, 7.892, 18.672], [0.168, 4.298, 18.567], [5.133, 2.604, 22.674], [9.838, 2.906, 14.775], [4.328, 4.137, 16.573], [1.19, 7.859, 22.315], [1.185, 0.858, 22.309], [4.17, 5.981, 18.956], [3.774, 9.604, 21.203], [7.58, 6.102, 22.736], [9.018, 2.609, 21.201], [9.191, 4.46, 16.831], [10.39, 9.617, 22.696], [3.769, 2.604, 21.197], [8.975, 3.071, 19.068], [6.555, 7.089, 12.699], [9.7, 7.633, 16.915], [5.808, 0.47, 14.893], [3.815, 2.592, 19.041], [6.43, 4.353, 22.303], [9.578, 1.052, 15.512], [9.027, 9.609, 21.215], [2.659, 7.856, 20.92], [8.004, 6.44, 17.348], [1.412, 9.434, 18.263], [9.168, 6.182, 19.051], [6.834, 4.767, 17.751], [2.53, 9.704, 16.082], [2.63, 6.014, 16.415], [7.846, 5.77, 13.692], [9.884, 5.602, 14.528], [4.995, 4.002, 14.516], [6.891, 4.332, 14.667], [6.29, 2.355, 18.462], [6.694, 7.752, 17.94], [3.246, 10.208, 12.056], [4.346, 6.074, 14.638]]}, "structure_after_r2SCAN": {"cell_angstrom": [10.5, 10.5, 28.0], "elements": "O Si O O O O O O Si Si O O O Si O O O Si O O Si O O O Si Si O Si Si Si Si O O O O O O Si Si O Si O Si O O O O O Si Si O O O Si O O O Si O O Si O Si O O Si Si O O O O O Hf O O O Hf O O O O O O O O O Hf O Hf O O O O O O O Hf O O O O O Hf O Hf O O O Hf O Hf Hf Hf O O O Hf O Hf Hf O O O Hf Hf O Hf O Hf O O Hf O O O Hf O Hf Hf Hf O Hf O O O La La Zr O Zr O O O O O", "tags": "11000011000111110101000110110001100010001001010111000100100101010110100021211122221122221212212211122111121222221212111121122122212211111212211111111111111", "positions_angstrom": [[2.185, 8.244, 10.573], [0.695, 1.244, 9.256], [7.84, 9.416, 5.73], [8.157, 5.403, 7.52], [1.144, 0.239, 5.977], [3.814, 4.537, 5.718], [8.549, 5.17, 12.061], [6.608, 0.861, 9.824], [5.002, 1.686, 6.252], [2.759, 5.348, 6.68], [5.724, 2.92, 5.507], [6.469, 9.632, 13.257], [4.617, 9.437, 10.023], [7.285, 8.62, 12.244], [9.511, 5.05, 9.754], [0.524, 1.158, 16.323], [7.448, 3.324, 9.028], [1.359, 3.07, 11.387], [1.737, 1.59, 8.099], [0.76, 9.449, 12.352], [8.158, 5.497, 5.892], [0.932, 2.723, 5.779], [3.029, 6.828, 6.099], [0.457, 4.231, 12.007], [0.688, 8.201, 11.228], [9.995, 9.21, 8.782], [9.97, 8.59, 10.236], [3.554, 8.948, 11.141], [6.322, 9.556, 6.296], [4.019, 7.942, 6.714], [8.679, 4.283, 8.57], [4.896, 5.472, 10.139], [4.049, 7.893, 12.222], [1.177, 5.092, 6.579], [6.14, 9.698, 7.914], [0.122, 8.522, 5.734], [4.252, 9.63, 14.626], [4.744, 5.787, 8.576], [5.435, 4.437, 5.961], [9.903, 0.354, 8.832], [9.925, 4.644, 15.423], [5.652, 0.36, 5.636], [0.051, 3.935, 6.357], [4.799, 4.455, 12.519], [9.838, 3.474, 7.752], [5.165, 2.927, 10.26], [8.956, 8.503, 7.77], [1.501, 0.287, 10.259], [1.676, 0.24, 11.852], [6.179, 2.291, 9.185], [4.578, 7.365, 8.151], [5.369, 8.294, 5.882], [9.338, 4.465, 5.403], [9.951, 5.311, 11.309], [8.583, 6.984, 5.492], [2.973, 9.179, 6.624], [0.459, 2.584, 10.116], [1.333, 9.26, 6.581], [5.412, 1.902, 7.798], [2.816, 3.66, 11.001], [9.041, 8.372, 6.148], [7.105, 8.988, 10.639], [1.845, 1.586, 6.479], [0.305, 6.682, 11.612], [5.596, 4.886, 7.523], [4.396, 4.14, 11.006], [6.136, 9.826, 9.572], [3.397, 1.702, 6.07], [1.419, 1.75, 12.414], [3.217, 5.222, 8.263], [0.969, 8.95, 8.137], [6.674, 5.241, 5.262], [6.068, 8.268, 22.175], [8.772, 1.591, 17.309], [10.024, 6.529, 22.548], [7.428, 7.289, 15.174], [9.583, 8.222, 14.764], [4.572, 0.813, 16.599], [1.966, 10.026, 22.596], [4.771, 10.017, 22.545], [2.284, 4.77, 20.772], [10.065, 4.781, 20.585], [3.798, 10.065, 18.98], [9.346, 10.141, 14.553], [1.966, 6.52, 22.59], [7.54, 1.271, 20.784], [6.066, 1.268, 22.172], [7.212, 10.022, 22.602], [-0.083, 1.059, 18.376], [10.071, 1.272, 20.588], [1.035, 8.145, 15.169], [10.016, 3.033, 22.539], [2.29, 1.27, 20.78], [0.78, 4.62, 16.268], [4.821, 8.262, 20.587], [7.543, 8.275, 20.791], [4.52, 8.256, 18.438], [7.165, 1.729, 15.487], [8.716, 8.105, 12.826], [4.814, 4.767, 20.579], [1.96, 3.024, 22.59], [3.381, 8.298, 16.877], [7.559, 3.255, 17.255], [9.112, 9.984, 19.004], [4.529, 1.391, 18.474], [10.073, 8.286, 20.596], [0.658, 2.942, 18.609], [7.537, 4.776, 20.779], [3.404, 6.519, 21.062], [7.207, 3.022, 22.59], [8.655, 6.525, 21.075], [0.816, 4.774, 22.168], [4.727, 4.582, 18.346], [4.82, 1.264, 20.584], [0.865, 6.506, 18.306], [4.769, 6.513, 22.54], [5.005, 7.974, 13.875], [4.533, 2.268, 14.24], [-0.21, 8.289, 18.526], [-0.181, 4.684, 18.456], [4.765, 3.02, 22.538], [9.525, 3.271, 14.701], [3.996, 4.433, 16.511], [0.822, 8.275, 22.178], [0.817, 1.274, 22.173], [3.827, 6.378, 18.809], [3.406, 10.021, 21.067], [7.212, 6.518, 22.6], [8.65, 3.026, 21.065], [8.886, 4.866, 16.732], [10.022, 10.033, 22.559], [3.401, 3.021, 21.061], [8.598, 3.485, 18.92], [6.465, 7.184, 12.57], [9.272, 8.069, 16.78], [5.518, 0.752, 14.808], [3.487, 2.983, 18.917], [6.062, 4.769, 22.167], [9.267, 1.388, 15.368], [8.659, 10.025, 21.079], [2.291, 8.273, 20.784], [7.622, 6.846, 17.207], [1.05, 9.81, 18.12], [8.778, 6.614, 18.916], [6.496, 5.172, 17.627], [2.212, 10.059, 15.919], [2.34, 6.354, 16.297], [7.661, 5.889, 13.624], [9.649, 5.951, 14.49], [4.785, 4.27, 14.53], [6.705, 4.524, 14.757], [5.971, 2.745, 18.291], [6.306, 8.174, 17.745], [3.209, 10.3, 12.029], [4.217, 6.319, 14.634]]}, "run_times": ["melt and quench of 2 cells with the learned potential PET-MAD, 64 runs (155 atoms): 3,767 to 5,596 s each on 4 vCPUs (AMD EPYC, Intel Xeon).", "r²SCAN relaxation, 128 runs (155 atoms): 109 to 782 s each on 16 vCPUs (AMD EPYC, Intel Xeon).", "HSE06 single point, 3 runs (155 atoms): 532 to 714 s each on 16 vCPUs (AMD EPYC, Intel Xeon)."]}